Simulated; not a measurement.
{"formula": "YH2", "space_group": "Fm-3m", "property": "relaxed structure and ground state", "method": {"name": "RPBE", "program": "dft", "in_general": "The crystal is relaxed with density functional theory in a plane-wave PAW code, using RPBE, a GGA functional, with spin. DFT starts from a learned potential's guess (PET-MAD or PET-OMat) where that lies near the starting structure, and from the starting structure too where the guess goes far. A few collinear magnetic orders are tried wherever a moment survives, and the relaxation keeps the starting symmetry unless such an order lowers it. All this is at 0 K, for perfectly ordered crystals, without zero-point energy, spin–orbit coupling, a Hubbard U or long-range dispersion forces."}, "values": {"volume_Å3_per_atom": 12.03, "density_g_per_cm3": 4.18, "formation_energy_eV_per_atom": -0.622, "band_gap_eV": 0.0, "magnetic_order": "none"}, "structure": {"cell": {"a": 5.246}, "sites": [["Y", "4a", 0, 0, 0], ["H", "8c", 0.25, 0.25, 0.25]], "relaxed_in": "RPBE", "starting_structure": "a measured one from the Crystallography Open Database", "before_relaxation": {"space_group": "Fm-3m", "cell": {"a": 5.199}, "sites": [["Y", "4a", 0, 0, 0], ["H", "8c", 0.25, 0.25, 0.25]]}}, "measured": ["Measured at an unlisted temperature: a = 5.199 Å (Wyckoff, Crystal Structures, volume 1, 1963; COD 9009050). The relaxed volume is 2.7% larger."], "notes_on_the_results": {"notes": ["Relaxed YH₂: space group Fm-3m, 3 atoms in the primitive cell, 12.03 Å³ per atom, 4.18 g/cm³", "Neighbours: Y has 8 H at 2.27 Å [YH₈ cube]. H has 4 Y at 2.27 Å. The shortest Y–Y distance is 3.71 Å.", "Formation energy: −0.622 eV per atom, from hcp Y (space group P6_3/mmc) and H₂ molecules.", "Magnetism: no moments. No lower state came from starting with parallel spins.", "Band gap (RPBE): none, so it is a metal. The density of states at the Fermi level, averaged over about 0.1 eV, is 0.24 per eV per atom."]}, "run_times": {"this_calculation": ["The learned potential PET-MAD, first guess at the structure, which DFT may not use (3 atoms): 15 s on 4 vCPUs (Intel Xeon).", "RPBE single point, 4 runs (3 atoms): from 4 s (1,024 k-points, spin-polarised, light settings) to 7 s (6×6×6 k-mesh, spin-polarised) on 4 vCPUs (Intel Xeon), summing to 21 s.", "RPBE relaxation, 2 runs (3 atoms, 5 steps): 5 s (1,024 k-points) and 7 s (18×18×18 k-mesh) on 4 vCPUs (AMD EPYC).", "RPBE single point with band energies (3 atoms, 11×11×11 k-mesh, bands at 199 k-points): 6 s on 4 vCPUs (AMD EPYC).", "Together these used 3.6 vCPU-minutes."]}}